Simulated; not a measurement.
{"formula": "RbFe2AuCl8", "space_group": "P-1", "property": "band gap", "method": {"name": "HSE06, without phonons or spin–orbit coupling, but for the values that name the coupling", "program": "dft", "known_error": "In our tests on 44 magnetic insulators of 3d metals, HSE06 missed the measured gap, mostly an edge of absorption, by 0.7 eV on average, and was usually too wide."}, "notes": ["Whether the gap is direct is judged in the zone of the magnetic cell, which is twice as large as the crystal's primitive cell and folds its bands.", "Excitations within a partly filled d shell can absorb light far below this gap.", "That is with the moments along c, and is only an estimate, since a magnet's band edges may be other states in the two methods.", "The remaining notes are on the crystal's structure and ground state.", "r²SCAN+U+rVV10 can choose the wrong magnetic order, or give one to a crystal that really has none."], "values": {"band_gap_eV": 2.69, "gap_type": "indirect", "least_direct_gap_eV": 2.72, "band_gap_with_spin_orbit_eV": 2.54, "sizes_of_the_largest_moments_within_atomic_spheres_μB": {"Fe": 3.91, "Cl": 0.16}}, "structure": {"cell": {"a": 6.853, "b": 6.913, "c": 8.385, "alpha": 68.11, "beta": 85.13, "gamma": 67}, "sites": [["Rb", "1a", 0, 0, 0], ["Fe", "2i", 0.2054, 0.5907, 0.6763], ["Au", "1f", 0.5, 0, 0.5], ["Cl", "2i", 0.0986, 0.2799, 0.2156], ["Cl", "2i", 0.1774, 0.6605, 0.4015], ["Cl", "2i", 0.3769, 0.2314, 0.8263], ["Cl", "2i", 0.3893, 0.7738, 0.7379]], "relaxed_in": "r²SCAN+U+rVV10 (U = 2.5 eV on Fe)", "starting_structure": "a calculated one from the Alexandria database"}, "ground_state": {"method": "r²SCAN+U+rVV10", "program": "dft", "energy_above_hull_meV_per_atom": 77, "band_gap_eV": 1.83, "band_gap_with_spin_orbit_eV": 1.69, "magnetic_order": "antiferromagnetic"}, "notes_on_the_results": {"notes": ["The gap with spin–orbit coupling is HSE06's, less the 0.15 eV that the coupling takes from the gap in r²SCAN+U+rVV10 on this structure.", "The remaining notes are on the crystal's structure and ground state.", "The crystal's relaxation began in space group C2/m with 12 atoms in the primitive cell, and didn't keep that symmetry."]}, "run_times": {"this_property": ["HSE06 single point with band energies (24 atoms, 12 k-points, bands at 9 k-points, spin-polarised): 93 s on 32 vCPUs (Intel Xeon)."]}}